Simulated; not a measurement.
{"formula": "Ca2TaN3", "space_group": "Cmc2_1", "property": "spin–orbit splittings at the band edges", "method": {"name": "r²SCAN with spin–orbit coupling", "program": "dft", "known_error": "In our tests on 11 semiconductors with no atom heavier than tellurium, r²SCAN's split-off energies were typically 5% under the measured ones (in Carrier and Wei, arXiv:cond-mat/0403409), while its gaps are usually too narrow, and its spin splittings have had only one test against measurement (Sakano et al., arXiv:1205.3005)."}, "notes": ["The bands, and so the gap, were made self-consistent with spin–orbit coupling, with no atom moved.", "Coordinates of k are in the reciprocal axes of the conventional cell.", "The remaining notes are on the crystal's structure and ground state.", "The gap in r²SCAN is typically 20 to 30% too narrow, by our tests.", "With spin–orbit coupling a gap in r²SCAN is usually too narrow, so it needn't be nearer the real one than the gap without."], "structure": {"cell": {"a": 11.342, "b": 6.695, "c": 5.122}, "sites": [["Ca", "8b", 0.1648, 0.1637, 0], ["Ta", "4a", 0, 0.3408, 0.467], ["N", "4a", 0, 0.3747, 0.0877], ["N", "8b", 0.1428, 0.1914, 0.5249]], "relaxed_in": "r²SCAN", "starting_structure": "a calculated one from the Alexandria database"}, "values": {"r²SCAN_gap_without_the_coupling_eV": 3.38, "r²SCAN_gap_with_the_coupling_eV": 3.28, "valence_top_at": "near k = (0, 0.52, 0)", "conduction_bottom_at": "near k = (1, 0.24, 0)", "valence_spin_splitting_meV": 6, "conduction_spin_splitting_meV": 150}, "ground_state": {"method": "r²SCAN", "program": "dft", "energy_above_hull_meV_per_atom": 0, "magnetic_order": "none"}, "notes_on_the_results": {"notes": ["Without the coupling, neither edge is a threefold level that lies clear of the other bands, so no split-off energy is given.", "Spins at the valence edge: the band's two branches lie 6.2 meV apart. The edge is a valley away from the k-points at which time reversal makes them meet, so it has no Rashba coefficient.", "Spins at the conduction edge: the band's two branches lie 148 meV apart, with their spins along [1 0 0]. The edge is a valley away from the k-points at which time reversal makes them meet, so it has no Rashba coefficient. Of such points the band comes nearest to the edge at the zone-boundary point k = (1, 0, 0), 111 meV higher, near which its branches part by 2αk, with α of 0.83 eV Å along [0 1 0] and next to nothing across it."]}, "run_times": {"this_property": ["r²SCAN+SOC single point with band energies (12 atoms, 48 k-points, with a search for the band edges): 83 s on 16 vCPUs (AMD EPYC)."]}}